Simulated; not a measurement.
{"formula": "CaTiMo(PO4)3", "space_group": "R3c", "property": "Bader charges", "method": {"name": "r²SCAN+U (U = 1.4 eV on Ti and 2.7 eV on Mo), with Bader's analysis of the density", "program": "our DFT code", "known_error": "In our tests on over 100 crystals, our DFT code's and VASP's mean charges of an element differed by 0.01 e in the median, and by about 0.3 e at most, in perchlorates, where our DFT code's match a calculation with all the electrons."}, "notes": ["Sites are numbered by element in the order of the structure's list, and are given only where an element's atoms differ by 0.05 e or more.", "A Bader charge is not an oxidation state: in a salt it's usually smaller, and in an alloy it also counts how the atoms share the space.", "Our own script averages the atoms' charges, and gives any maximum of the density on a bond between two like atoms of a non-metal or metalloid to those atoms.", "The remaining notes are on the crystal's structure and ground state.", "The gap in r²SCAN+U may be too narrow, but a U on Mo or W can also open a gap in a crystal that is really a metal.", "r²SCAN+U can choose the wrong magnetic order, or give one to a crystal that really has none."], "values": {"mean_charges_e": {"Ca": 1.69, "Ti": 2.49, "Mo": 2.15, "P": 3.9, "O": -1.5}, "charges_of_unlike_sites_e": {"O1": -1.53, "O2": -1.44, "O3": -1.53, "O4": -1.51}, "mean_basin_volumes_Å3": {"Ca": 13.3, "Ti": 7.1, "Mo": 12.0, "P": 2.8, "O": 16.2}}, "structure": {"cell": {"a": 8.699, "c": 21.912}, "sites": [["Ca", "6a", 0, 0, -0.0012], ["Ti", "6a", 0, 0, 0.1483], ["Mo", "6a", 0, 0, 0.3562], ["P", "18b", 0.0093, 0.2969, 0.2509], ["O", "18b", 0.0079, 0.1904, 0.9176], ["O", "18b", 0.0149, 0.1945, 0.1933], ["O", "18b", 0.1329, 0.4643, 0.9755], ["O", "18b", 0.1812, 0.4801, 0.2496]], "relaxed_in": "r²SCAN+U (U = 1.4 eV on Ti and 2.7 eV on Mo)", "starting_structure": "a calculated one from the Materials Project"}, "ground_state": {"method": "r²SCAN+U", "program": "our DFT code", "energy_above_hull_meV_per_atom": 13, "magnetic_order": "antiferromagnetic"}, "run_times": {"this_property": ["Our DFT code, r²SCAN+U single point with Bader charges (36 atoms, 108 k-points, spin-polarised): 72 s on 16 vCPUs (AMD EPYC)."]}}